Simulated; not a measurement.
{"formula": "TaNiRhPd", "space_group": "Pmmm", "property": "optical response and colour of a metal", "method": {"name": "r²SCAN", "program": "dft", "known_error": "In our tests on 21 metals, its reflectance near 633 nm missed the measured one by 4 percentage points in the median, but by 19 to 28 in copper, TiN and AuAl₂, and in an earlier test by 38 in VN."}, "notes": ["The spectrum is that of independent particles, without local fields or spin–orbit coupling. The free electrons' damping isn't calculated, but taken as 0.1 eV. The transitions between bands are smeared by 0.1 eV, and their lifetimes, which would smooth peaks and dips, are left out.", "A reflectance is a flat surface's at normal incidence, and the colour is that of its mirror reflection in daylight. They and ε are means over polarisations. The film is free-standing and has that mean ε, and the sunlight is AM1.5G. The sphere is far smaller than the wavelength, and a value for a range is a mean over photon energy.", "The lowest plasmon is taken as the first energy at which ε₁ rises through zero with an ε₂ under 2, or under 5 if that zero is sharp. The strongest peak of energy loss can lie far higher. Over 8 eV ε₁ often grazes zero, so the plasmon can be many eV wide, and another zero could have counted. Its energy hasn't been tested against measurement."], "structure": {"cell": {"a": 3.741, "b": 3.761, "c": 3.961}, "sites": [["Ta", "1a", 0, 0, 0], ["Ni", "1d", 0.5, 0, 0.5], ["Rh", "1f", 0.5, 0.5, 0], ["Pd", "1g", 0, 0.5, 0.5]], "relaxed_in": "r²SCAN", "starting_structure": "a calculated one from the Alexandria database"}, "values": {"unscreened_plasma_energy_of_free_electrons_eV": 2.94, "least_unscreened_plasma_energy_over_polarisations_eV": 2.79, "polarisation_of_plasmon_and_onset": "along c", "lowest_plasmon_eV": 9.37, "interband_onset_eV": null, "reflectance_percent": {"450 nm": 63, "550 nm": 62, "633 nm": 62, "650 nm": 61}, "permittivity_at_633_nm": {"ε1": 22, "ε2": 46}, "interband_ε2": {"0.5 eV": 8.0, "0.75 eV": 14, "1 eV": 25, "1.25 eV": 31, "1.5 eV": 39, "2 eV": 46, "3 eV": 32, "5 eV": 7.5}, "colour_CIELAB": {"L*": 83, "a*": 0, "b*": 0, "C*": 0}, "sunlight_absorbed_by_an_opaque_piece_percent": 40, "daylight_through_a_10_nm_film_percent": 9, "width_of_hyperbolic_range_eV": 0.0, "absorption_of_a_small_sphere_in_water_um2_per_um3": {"400 to 700 nm": 6.5, "700 to 1350 nm": 2.0}, "mean_interband_ε2_from_800_to_2500_nm": 24}, "ground_state": {"method": "r²SCAN", "program": "dft", "energy_above_hull_meV_per_atom": 38, "magnetic_order": "none"}, "notes_on_the_results": {"notes": ["The free electrons' plasma energy is 2.94 eV (2.8 along a, 2.9 along b and 3.2 along c). The plasmon is given for light polarised along c, where the crystal conducts best. That polarisation's ε₁ first rises through zero at 0.46 eV, but with an ε₂ of 17 that is too damped to count as a plasmon. The lowest zero that is sharp, or has little loss, is the plasmon at 9.37 eV.", "Up to 8 eV, the mean ε₂ of the transitions between bands has a local peak of 45 at 2.0 eV. For light polarised along c, the ε₂ of the transitions between bands is already over 1 at 0.3 eV, the lowest energy that is looked at, so no onset is given. A clear window, in which it stays under 1 just above the plasmon, is looked for only where the plasmon lies under 5 eV.", "At 633 nm, depending on the polarisation, it reflects 63% along a, 61% along b and 63% along c, a contrast of 2 points.", "The absorption of a small sphere of it in water has no strong, clear peak between 0.5 and 5 eV, but rises to 61 μm² per μm³ by 5 eV. The sphere's plasmon needs ε₁ near −3.5 and a small ε₂.", "From 2.52 eV to 2.91 eV, ε₁ is negative for one polarisation and positive for another. But to count as hyperbolic it has to be larger in size than ε₂ in both, and no such range is 0.05 eV wide. Within that stretch it comes nearest at 2.66 eV, where ε is 1.0 + 36i along a, −7.3 + 41i along b and 5.8 + 32i along c."]}, "run_times": {"this_property": ["r²SCAN single point with independent-particle optics (4 atoms, 1,024 k-points, 73 bands, k·p interpolation between the k-points): 87 s on 4 vCPUs (AMD EPYC)."]}}